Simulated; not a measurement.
{"formula": "Cs6TiS4", "space_group": "P6_3mc", "property": "altermagnetism and spin splitting", "method": {"name": "r²SCAN+rVV10", "program": "dft", "known_error": "Its classing of a given order agreed with a second analysis for all 137 antiferromagnets in our tests, and r²SCAN overstated the largest splitting by 40% in the one metal that we set against photoemission (Yang et al., arXiv:2405.12575)."}, "notes": ["These values belong to the calculated collinear order, which may well not be the real one, and another order would have others.", "In the calculated order, spins are opposed in all of the Ti–Ti pairs at 7.47 Å and in none at 8.30 Å. The real crystal's pattern can be another.", "The remaining notes are on the crystal's structure and ground state.", "r²SCAN+rVV10 can choose the wrong magnetic order, or give one to a crystal that really has none."], "caution": "The crystal's structure or ground state is in some doubt; see the notes after the results.", "values": {"is_altermagnet": true, "largest_spin_moment_within_a_sphere_μB": 0.76, "wave_type": "d", "mean_splitting_in_the_top_1_eV_of_filled_states_eV": 0.004, "mean_splitting_in_the_bottom_1_eV_of_empty_states_eV": 0.018, "largest_splitting_in_those_filled_states_eV": 0.014, "is_clearly_below_other_sorts_of_order": false, "best_other_order_less_best_altermagnet_meV_per_magnetic_atom": null}, "structure": {"cell": {"a": 10.766, "c": 8.303}, "sites": [["Cs", "6c", 0.1369, 0.8631, 0], ["Cs", "6c", 0.4671, 0.5329, 0.3064], ["Ti", "2b", "1/3", "2/3", 0.7069], ["S", "2b", "1/3", "2/3", 0.9936], ["S", "6c", 0.2127, 0.7873, 0.6125]], "relaxed_in": "r²SCAN+rVV10", "starting_structure": "a calculated one from the Alexandria database"}, "ground_state": {"method": "r²SCAN+rVV10", "program": "dft", "energy_above_hull_meV_per_atom": 32, "magnetic_order": "antiferromagnetic"}, "notes_on_the_results": {"notes": ["It is an altermagnet, of d-wave type. No translation or inversion takes one spin's atoms to the other's, but a twofold screw rotation does. So the two spins' bands are split, with a sign that changes across two surfaces through Γ. Of the orders that were searched, the best that isn't an altermagnet came out no higher than it. That compares the best order of each sort on the structure and k-points of the search's rougher runs, and so leaves out what each gains by relaxing. An order that alternates from cell to cell is no altermagnet. For each of the 5 distinct ways to double the cell, the one that is most like this order was also run, with no atom moved from this order's own relaxed structure. The lowest of those, which alternates across the (001) planes, lies 12 meV per Ti higher.", "The splittings leave out spin–orbit coupling, and are between each band and the same band of the other spin at its k-point. A mean splitting is over a mesh of 251 k-points that is skewed to keep off the planes where symmetry allows no splitting. The largest splitting found in the top 1 eV of the filled states is 0.014 eV, between −0.29 and −0.27 eV from the valence top, at a point near k = (0.3, 0, 0.14). Bands are paired in order of energy, which understates a splitting where they cross. Here k is in the reciprocal axes of the conventional cell.", "The remaining notes are on the crystal's structure and ground state.", "A distortion to a lower symmetry strains the crystal by up to 0.4% and shifts atoms by up to 0.07 Å, which is averaged out in the structure that is given.", "Calculated moments can open a gap as narrow as this crystal's in one that is really a metal, as r²SCAN's do in TaSe₂, though a real gap may also be wider."]}, "run_times": {"this_property": ["r²SCAN+rVV10 single point with band energies (22 atoms, 48 k-points, bands at 125 k-points, spin-polarised): 2.9 min on 16 vCPUs (Intel Xeon).", "r²SCAN+rVV10 single point, 6 runs (spin-polarised): from 57 s to 3.8 min (both of those: 44 atoms, 24 k-points) on 16 vCPUs (Intel Xeon), summing to 10 min.", "Together these used 3.5 vCPU-hours."]}}